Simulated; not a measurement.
{"formula": "PtRhSe4", "space_group": "P2/m", "property": "plasma frequency and Fermi velocity", "method": {"name": "r²SCAN+rVV10", "program": "The DFT code and BoltzTraP2 26.3.1", "known_error": "In our tests on 28 metals, its plasma frequencies missed the measured ones by 13% in the median and were mostly too high, most of all in the magnets Fe and FeSn, at 1.7 and 2.6 times the measured."}, "notes": ["BoltzTraP2 interpolated the bands from 1241 irreducible k-points. The sums over the Fermi surface are at 300 K, without spin–orbit coupling. The plasma frequency is Drude's, unscreened. All electrons are taken to have one mean free path λ, which isn't calculated. Correlations that make electrons heavier are left out."], "values": {"plasma_frequency_eV": 3.96, "rms_fermi_velocity_1e5_m_per_s": 6.9, "resistivity_times_mean_free_path_1e-16_ohm_m2": 22.5, "lowest_plasma_frequency_eV": 3.18, "highest_plasma_frequency_eV": 4.36, "resistivity_times_mean_free_path_along_best_axis_1e-16_ohm_m2": 19.3, "resistivity_times_mean_free_path_along_worst_axis_1e-16_ohm_m2": 33.5}, "structure": {"cell": {"a": 5.016, "b": 3.705, "c": 6.426, "beta": 90.06}, "sites": [["Pt", "1a", 0, 0, 0], ["Rh", "1f", 0, 0.5, 0.5], ["Se", "2m", 0.2554, 0, 0.663], ["Se", "2n", 0.2556, 0.5, 0.171]], "relaxed_in": "r²SCAN+rVV10", "starting_structure": "a calculated one from the Alexandria database"}, "ground_state": {"method": "r²SCAN+rVV10", "program": "dft", "energy_above_hull_meV_per_atom": 18, "magnetic_order": "none"}, "notes_on_the_results": {"notes": ["The plasma frequency is 4.36 eV along b, 4.23 at 4° from the normal to the ab plane and 3.18 at 4° from a, with a root mean square of 3.96. On their own k-mesh, these sums have 0.25 states per eV and atom at the Fermi level.", "The resistivity times λ is 19.3 × 10⁻¹⁶ Ω m² along b, 19.4 at 4° from the normal to the ab plane and 33.5 at 4° from a, with a harmonic mean of 22.5."]}, "run_times": {"this_property": ["r²SCAN+rVV10 single point with band energies, 5 runs (6 atoms, 336 k-points): from 9 s (bands at 180 k-points) to 17 s (bands at 1,241 k-points) on 16 vCPUs (AMD EPYC), summing to 56 s.", "BoltzTraP2, band interpolation and Boltzmann transport, 3 runs (6 atoms, 3 bands): from 4 s (180 irreducible k-points) to 7 s (1,241 irreducible k-points) on 4 vCPUs (AMD EPYC), summing to 15 s.", "Together these used 16 vCPU-minutes."]}}